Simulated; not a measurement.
{"formula": "Pb2CrUO6", "space_group": "C2/m", "property": "relaxed structure and formation energy", "method": {"name": "r²SCAN+U (U = 1 eV on Cr and 1 eV on uranium)", "program": "dft", "known_error": "On oxides and halides of Ce and uranium in our tests, it missed measured formation enthalpies by 0.04 eV per atom on average."}, "notes": ["A learned potential took the relaxation's first steps, and DFT finished it. No distortion of lower symmetry was looked for, except any that an order of spins or orbitals brings, so the crystal may be unstable against one.", "The values with spin–orbit coupling rest on a further run, with no atom moved and the spins started along c. All the others leave it out. Without spin–orbit coupling, the formation energy of a compound of Pb or Bi is probably too low.", "The hull is built from a list of measured and predicted phases of these elements, in the same method. Most of those were relaxed by a learned potential and then loosely by DFT, which in a few left the potential's cell as it was.", "The energies of the metals with a U, and of O₂, F₂ and Cl₂, each have a shift that is fitted to measured formation enthalpies.", "A label such as O1 counts that element's sites, in the structure's order.", "Our list of phases has no other structure of this formula, so none was compared.", "The moments on uranium are the spins alone, without the orbital moment, which opposes the spin and is usually as large or larger. The real moments on uranium, and their order, may be quite different, or they may vanish.", "Uranium has no stable isotope, so this crystal is radioactive.", "Its gap is called direct or indirect in the zone of the magnetic cell, which is twice as large as the crystal's primitive cell and folds its bands.", "The formation energy isn't corrected for spin–orbit coupling.", "In our tests on oxides, the gap in r²SCAN with a U missed measured ones by 0.5 eV on average, and was about as often too wide as too narrow.", "With spin–orbit coupling a gap in r²SCAN+U is usually too narrow, so it needn't be nearer the real one than the gap without.", "r²SCAN+U can choose the wrong magnetic order, or give one to a crystal that really has none."], "caution": "Some of these results are doubtful; see the notes after them.", "values": {"formation_energy_eV_per_atom": -2.329, "energy_above_hull_meV_per_atom": 32, "band_gap_eV": 1.99, "gap_is_direct": false, "least_direct_gap_eV": 2.12, "density_g_per_cm3": 9.65, "volume_Å3_per_atom": 13.78, "magnetic_order": "antiferromagnetic", "kind_of_order_is_decided_in_this_method": true, "net_moment_μB_per_formula_unit": 0.0, "band_gap_with_spin_orbit_eV": 1.56, "dimensions_of_bonding": 3, "is_polar": false, "nearest_neighbours_Å": {"Cr–O": 2.0, "U–O": 2.1, "Pb–O": 2.58}, "neighbours": {"Pb": "7 O at 2.58 to 2.94 Å [3 more O at 3.13 to 3.17 Å]", "Cr": "6 O (2 at 2.00 and 4 at 2.01 Å) [CrO₆ octahedron]", "U": "6 O (2 at 2.10 and 4 at 2.18 Å) [UO₆ octahedron, angles 87 to 93°]", "O1": "1 Cr at 2.00 Å, 1 U at 2.10 Å and 3 Pb (1 at 2.72 and 2 at 2.94 Å)", "O2": "1 Cr at 2.01 Å, 1 U at 2.18 Å and 2 Pb at 2.58 and 2.60 Å"}, "shortest_distances_of_other_pairs_Å": {"Pb–Cr": 3.44, "Pb–U": 3.47, "Pb–Pb": 3.94}, "lowest_mixture_of_other_formulas": [{"formula": "Pb2U2O7", "space_group": "P-1", "share_of_atoms": 0.55, "formation_energy_eV_per_atom": -2.733, "structure_is_by_analogy": true}, {"formula": "Cr2O3", "space_group": "R-3c", "share_of_atoms": 0.25, "formation_energy_eV_per_atom": -2.375, "structure_is_from": "the Materials Project"}, {"formula": "PbO", "space_group": "P4/nmm", "share_of_atoms": 0.2, "formation_energy_eV_per_atom": -1.322, "structure_is_from": "the Materials Project"}], "energy_above_that_mixture_meV_per_atom": 32}, "structure": {"cell": {"a": 9.882, "b": 5.793, "c": 5.889, "beta": 125.18}, "sites": [["Pb", "4i", 0.2546, 0, 0.7782], ["Cr", "2a", 0, 0, 0], ["U", "2d", 0, 0.5, 0.5], ["O", "4i", 0.2427, 0, 0.3045], ["O", "8j", 0.0416, 0.2419, 0.8031]], "relaxed_in": "r²SCAN+U (U = 1 eV on Cr and 1 eV on uranium)", "before_relaxation": {"source": "a calculated one from the Alexandria database", "space_group": "C2/m", "cell": {"a": 10.028, "b": 5.855, "c": 5.92, "beta": 125.32}, "sites": [["Pb", "4i", 0.2533, 0, 0.7719], ["Cr", "2a", 0, 0, 0], ["U", "2d", 0, 0.5, 0.5], ["O", "4i", 0.2443, 0, 0.3076], ["O", "8j", 0.0395, 0.2432, 0.7983]]}}, "notes_on_the_results": {"notes": ["Through its 7 O, Pb shares edges with 4 Pb, 3 Cr and 3 U, and corners with 2 Pb, 1 Cr and 1 U. Through its 6 O, Cr shares edges with 6 Pb, and corners with 2 Pb and 6 U. Through its 6 O, U shares edges with 6 Pb, and corners with 2 Pb and 6 Cr.", "The formation energy is relative to fcc Pb, Cr's fitted energy, uranium's fitted energy and O₂'s fitted energy.", "Occupations of the d and f shells' natural orbitals, out of 1 for each spin, with U = 1 eV on Cr and 1 eV on uranium: Cr, majority 0.98 × 3, 0.31, 0.30 and minority 0.23 × 2, 0.09 × 2, 0.08; U, majority 0.98, 0.25, 0.21, 0.20, 0.10, 0.09, 0.08 and minority 0.19, 0.17, 0.16, 0.10, 0.09, 0.08, 0.01. These 5f orbitals are found without spin–orbit coupling, which would mix them, so the real states are combinations of them.", "The electrons with a U may settle in several states, and this is the lowest that a search found in this cell."]}, "run_times": {"relaxation_and_ground_state": ["The learned potential PET-OMat, first guess at the structure, which DFT may not use (10 atoms): 14 s on 4 vCPUs (AMD EPYC).", "r²SCAN+U single point, 16 runs: from 9 s (10 atoms, 48 k-points, spin-polarised, light settings) to 22 s (20 atoms, 24 k-points, spin-polarised, light settings) on 4 vCPUs (AMD EPYC), summing to 3.6 min.", "r²SCAN+U single point, 4 runs (spin-polarised): from 12 s (10 atoms, 300 k-points) to 34 s (20 atoms, 150 k-points) on 16 vCPUs, summing to 99 s.", "r²SCAN+U search for the lowest filling of the orbitals, 2 runs (spin-polarised, light settings): 9 s (20 atoms, 8 k-points) and 28 s (10 atoms, 16 k-points) on 4 vCPUs (AMD EPYC).", "r²SCAN+U relaxation (10 atoms, 4×4×4 k-mesh, spin-polarised, 10 steps): 32 s on 16 vCPUs (AMD EPYC).", "r²SCAN+U single point with band energies, 3 runs (20 atoms, spin-polarised): from 14 s (24 k-points, bands at 12 k-points) to 1.8 min (150 k-points, bands at 29 k-points) on 16 vCPUs, summing to 3.5 min.", "r²SCAN+U+SOC single point with band energies, 2 runs (20 atoms, 24 k-points): 92 s (bands at 12 k-points) and 16 min (with a search for the band edges over many further k-points) on 16 vCPUs.", "Together these used 6.6 vCPU-hours."]}}